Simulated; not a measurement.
{"title": "Selective deposition: RuO₄ [ruthenium tetroxide] on a layer of the inhibitor CF₃COOH [trifluoroacetic acid] on bare Ru(0001)", "layer": {"each_molecule_binds_by": "CF₃COOH → C₂O₂F₃* + ½ H₂", "molecules_in_the_full_cell": 10, "molecules_per_nm2": 6.3, "note": "The layer is taken as given here, whether or not it would form and last at a process's temperature."}, "notation": "A star marks what is bound to the surface, and an inhibitor's group is written as its formula in square brackets.", "series": [{"series": "Selective deposition: RuO₄ [ruthenium tetroxide] on a layer of CF₃COOH [trifluoroacetic acid] on each surface", "what_changes": "the surface"}, {"series": "Selective deposition: each precursor on a layer of CF₃COOH [trifluoroacetic acid] on bare Ru(0001)", "what_changes": "the precursor"}, {"series": "Selective deposition: RuO₄ [ruthenium tetroxide] on a layer of each inhibitor on bare Ru(0001)", "what_changes": "the inhibitor"}], "method": {"slab": "The slab was cut from the bulk crystal, with 4 atomic layers. The lowest 2 are held at the bulk's places. Its pattern was then repeated in a wider cell. Learned potentials proposed the layer's packing. For this record DFT relaxed all but the 50 held atoms of the slab's 170 (Ru₁₀₀C₂₀O₂₀F₃₀), in a periodic cell of 13.49 by 13.49 Å at 120° (1.57 nm²) that is 27.5 Å high. Those atoms and that height are the full layer's.", "dft": "Plane-wave PAW DFT, with a cutoff of 570 eV (around which the plane waves fade out), a 2×2 mesh of k-points shifted from Γ by 0.5 and 0.5 of a step, Gaussian smearing of 0.2 eV and a dipole correction. Each gas is one molecule in a box, at the same cutoff. Structures were converged on r²SCAN+rVV10's own forces, to 0.05 eV/Å, or at worst 0.1, unless a doubt says otherwise, by our optimiser, in which a learned potential only chooses the next point. Each energy is then a single point with a search for lower electronic states, magnetic ones included. The values in optB88-vdW and rev-vdW-DF2 are such single points on r²SCAN+rVV10's structures, and not those methods' own minima or saddles.", "search": "The structures were proposed by the potential PET-MAD (PET-MAD-S 1.6, learned from r²SCAN without spin), with D3(BJ) added. For binding, the whole precursor was dropped on the layer from up to 32 starts, and the lowest were briefly annealed with the layer. A reaction's own start counts as bound too, unless the potential's way in to it has a hump that would hinder it. A lower start behind such a hump is noted, or listed as a reaction if it binds by over 1.8 eV. Each search's energies count from the lowest, in DFT, of a few forms of the layer alone, among them any lower one that it had itself made. These reactions were searched, unless a note says otherwise: the sort that is fastest on the clean face and up to two others, at the roomiest places that the layer leaves, and the likeliest of a few sorts of attack on the inhibitor. For each, the precursor was lowered into the layer from up to 32 starts, held with its bonds half made, and annealed. The lowest structures were climbed to saddles, or scanned along those bonds. Where the top was low, the precursor was also drawn back out by stages, to look for a higher point on its way in. DFT then converged the best path's top and its products, but didn't follow the path between them. A saddle has a negative curvature in DFT along the reacting bonds, and may have soft unstable motions besides. Where none was reached, the top is a structure that springs held, without the springs' energy, which can lie above or below the true saddle. Where the way in has a top too, the values are for the one whose free energy at 500 K is estimated to be higher, and each rate takes whichever is higher by its own method and temperature. A second learned potential also annealed some of the best structures, and its structure is used where DFT found that clearly lower. A lower pose or path, or another reaction altogether, may exist.", "states": "All of these are r²SCAN+rVV10's, unless a key names another method. An atom's number is its place in the cell, and a bonded neighbour is any atom within about 1.3 times the sum of the covalent radii, which at a saddle can be a mere contact. Energies count from the surface before the step, with any arriving gas far away. The dipole is the whole cell's, and is positive where its positive end is on top. The room above a site is the mean distance to the inhibitors' nearest heavy atom from points 1.5, 3 and 4.5 Å above it, each counted up to 6 Å. Positions are those of the precursor and the atoms that hold it, with the vacuum along +z.", "rates": "Rates are by transition-state theory, from each named method's energies on r²SCAN+rVV10's structures, with a value for each temperature. The spread is the range of the methods' logarithms. rev-vdW-DF2 and optB88-vdW are close kin, so their agreement shows little. Gases are ideal, with their translation, rigid rotation, symmetry number and spin. Vibrations from the clean face are r²SCAN+rVV10's harmonic ones for the same sort of state without the inhibitor, so they leave out any entropy that crowding takes. Estimated vibrations come from a rule of ours, which turns a gas's rigid motions into soft vibrations and is fitted to calculated ones, so their prefactors are only typical ones. On 919 calculated states, most of them outside that fit, it misses the free energy's thermal part by 12% on average (about 13-fold in a rate at 280 °C), and by far more with bulky ligands, so it's shifted to match a like calculated state where there is one. Every site is taken to cover 0.2 nm², to match the calculated one, to ignore its neighbours and to trap each molecule that strikes it while it's empty. Desorption follows from that by detailed balance. “At once” marks a constant over kT/h, about 10¹³ s⁻¹, where this theory fails and no spread is given. A reaction's rate is how fast an unreacted site is converted for good, if that were its only reaction. A product can fall back until its by-product leaves, or until a further step uses it up, which is assumed to take a second. Only the time that a site spends unreacted is counted, unless a reaction's note says otherwise, so a rate can exceed that step's. The rate includes the wait for a molecule, so it can't exceed the collisions, and methods that all reach that limit may still differ on the barrier. Tunnelling, other conformers and a weakly bound molecule's free gliding are left out, so the spread isn't the whole error. These are single steps on an ideal face, and not rates of growth. An unbonded top on the way in has a loose molecule's estimate, plus 0.14 eV at 500 K, which is the mean excess of six such tops' own vibrations on oxides."}, "known_errors": ["This method's transition states missed our check against measurements: r²SCAN+rVV10 put 18 of 19, mostly of small molecules on silicon and metals, lower against the gas than experiments do, and was off by 0.38 eV on average (76% of their mean size, or 3.7 decades in a rate at 250 °C), and rev-vdW-DF2 by 0.30 eV (59%). A second check judged r²SCAN+rVV10's mean errors by pass marks that we fixed beforehand. Its measurements are mostly of small molecules, and its desorptions mostly of weakly bound ones, near 200 K. The 55 free-energy barriers to desorption from metals were 22% off, mostly too high, which passes, but is no better than guessing one value for all (rev-vdW-DF2 was 30% off, mostly too low, and misses). Without Au and Ag r²SCAN+rVV10's error is 32%, which would miss. The 31 on bare oxides and graphite were 18% off, which passes (rev-vdW-DF2 was 29% off, and misses). The 20 prefactors of desorption were 1.5 decades off, mostly too high, which only just passes, but is no better than guessing one value for all. The 16 free-energy barriers to a first reaction on metals were 26% off, mostly too low, which misses (rev-vdW-DF2 was 26% off, mostly too low, and misses). The 14 free-energy barriers to a layer's decomposition on metals were 51% off, mostly too high, which misses, and is no better than guessing one value for all (rev-vdW-DF2 was 50% off, and misses). The worst was four times too high, in a perfect layer that left its fragments no free site, and 3 more layers gave no value. The 10 chances that a precursor reacts at a collision were 4.2 decades off, too high in 8, which misses, and is no better than guessing one value for all (rev-vdW-DF2 was 4.0 decades off, too high in 8, and misses). About half of those references are our estimates from the dose that saturates a face, whereas the calculation is for its best site. The 12 chances that H₂ or CH₄ reacts at a collision with a metal were 1.6 decades off, too high in 12, which passes (rev-vdW-DF2 was 1.0 decades off, too high in 10, and passes). The 43 full layers' densities were 27% off, which misses. On metals the outcome was right for 42 of 43 molecules that react on heating, and 18 of 27 that leave whole, which misses. Another 5 of its slowest cases hadn't ended. No rate was checked for a precursor of Mo, Ru or Hf, on a native oxide, or for any precursor on a layer.", "The layer is one packing in a small periodic cell, on an ideal slab, and a missing molecule repeats in every cell. A real layer has a range of gaps, and boundaries and dirt, and can spread aside to make room. A co-reactant can also change it, as by hydrolysing a silane's remaining ligands. So these numbers don't say whether a real film grows. No barrier in a layer has been checked against a measurement.", "Forty cases on layers were searched again, from another seed and with twice the effort. In r²SCAN+rVV10, 76 bound states moved by 0.06 eV on average (5% of the binding), and three were lower by 0.2 to 0.9 eV. 126 reactions' tops moved by 0.15 eV (13% of their mean distance from the gas's level): 12 were lower by 0.2 to 1.3 eV, and 14 higher by 0.2 to 1.0. So the fastest rate at 250 °C moved over a hundredfold on 17 of 75 faces. Both searches share their potentials and their rules for sites, and can miss the same path.", "Outside the rates, energies are electronic ones, extrapolated to no smearing, with no zero-point, thermal or entropy terms and no spin–orbit coupling. They hold for this slab and coverage, and the slab's size wasn't varied for this case.", "These are calculated steps on ideal slabs, and no forecast of whether or where a film grows, even where the methods agree. A rule that we built on such steps called 22 of 50 published cases of selective deposition rightly (44%), where always saying “no selectivity” gets 25."], "on_the_full_layer": {"the_layer_alone": {"room_above_the_roomiest_site_Å": 1.7, "work_function_eV": 6.09, "dipole_e_Å": -0.88}, "binding": {"value": {"quantity": "adsorption energy of the whole precursor, which is negative where it binds", "eV": {"r²SCAN+rVV10": -0.3, "optB88-vdW": -0.33, "rev-vdW-DF2": -0.19}, "agreement": "The slab's 3 methods with dispersion agree on the sign, and span 0.14 eV, or 47% of r²SCAN+rVV10's value."}, "held_by": "no bond or hydrogen bond, going by distances", "shortest_distances_Å": {"its Ru to an inhibitor's F": 3.43}, "height_of_its_Ru_above_the_undisturbed_layer's_highest_heavy_atom_Å": 2.7, "bader_charge_of_the_bound_molecule_e": 0.0, "notes_on_the_results": {"doubts": ["The whole precursor binds more strongly once it has entered between the inhibitors, which is listed as a reaction."]}}, "reactions": [{"sort": "scission of its Ru–O bond", "equation": "RuO₄ → RuO₃* + O*"}, {"sort": "the whole precursor's entry between the inhibitors, to bind there", "equation": "RuO₄ → RuO₄*, between the inhibitors"}], "not_searched": ["No attack on the inhibitor was searched, since none of the usual sorts suits it and this precursor."], "rates": {"celsius": [150, 250, 350], "gas_pressure_Pa": 10, "log10_collisions_with_a_site_per_second": [4.3, 4.3, 4.2], "the_whole_molecule": {"vibrations": "estimated", "entropy_of_adsorption_J_per_mol_K_at_250_C_and_1_bar": -141, "desorption": {"log10_rate_constant_per_second": {"r²SCAN+rVV10": ["at once", "at once", "at once"], "rev-vdW-DF2": ["at once", "at once", "at once"], "optB88-vdW": [12.8, "at once", "at once"]}}, "log10_share_of_sites_taken_if_it_did_not_react": {"r²SCAN+rVV10": [-8.9, -9.4, -9.7], "rev-vdW-DF2": [-10.1, -10.4, -10.5], "optB88-vdW": [-8.5, -9.1, -9.4], "spread": [1.6, 1.3, 1.1]}}, "reactions": [{"equation": "RuO₄ → RuO₃* + O*"}, {"equation": "RuO₄ → RuO₄*, between the inhibitors"}]}}, "on_the_layer_with_one_molecule_missing": {"the_layer_alone": {"room_above_the_roomiest_site_Å": 2.3, "work_function_eV": 6.07, "dipole_e_Å": -0.86}, "binding": {"value": {"quantity": "adsorption energy of the whole precursor, which is negative where it binds", "eV": {"r²SCAN+rVV10": -0.32, "optB88-vdW": -0.31, "rev-vdW-DF2": -0.18}, "agreement": "The slab's 3 methods with dispersion agree on the sign, and span 0.14 eV, or 44% of r²SCAN+rVV10's value."}, "held_by": "no bond or hydrogen bond, going by distances", "shortest_distances_Å": {"its Ru to an inhibitor's F": 3.36}, "height_of_its_Ru_above_the_undisturbed_layer's_highest_heavy_atom_Å": 2.2, "bader_charge_of_the_bound_molecule_e": 0.0, "notes_on_the_results": {"doubts": ["The whole precursor binds more strongly once it has entered between the inhibitors, which is listed as a reaction."]}}, "reactions": [{"sort": "scission of its Ru–O bond", "equation": "RuO₄ → RuO₃* + O*"}, {"sort": "the whole precursor's entry between the inhibitors, to bind there", "equation": "RuO₄ → RuO₄*, between the inhibitors"}], "not_searched": ["No attack on the inhibitor was searched, since none of the usual sorts suits it and this precursor."], "rates": {"celsius": [150, 250, 350], "gas_pressure_Pa": 10, "log10_collisions_with_a_site_per_second": [4.3, 4.3, 4.2], "the_whole_molecule": {"vibrations": "estimated", "entropy_of_adsorption_J_per_mol_K_at_250_C_and_1_bar": -141, "desorption": {"log10_rate_constant_per_second": {"r²SCAN+rVV10": ["at once", "at once", "at once"], "rev-vdW-DF2": ["at once", "at once", "at once"], "optB88-vdW": ["at once", "at once", "at once"]}}, "log10_share_of_sites_taken_if_it_did_not_react": {"r²SCAN+rVV10": [-8.7, -9.2, -9.5], "rev-vdW-DF2": [-10.3, -10.5, -10.6], "optB88-vdW": [-8.7, -9.2, -9.5], "spread": [1.6, 1.3, 1.1]}}, "reactions": [{"equation": "RuO₄ → RuO₃* + O*"}, {"equation": "RuO₄ → RuO₄*, between the inhibitors"}]}}, "run_times": ["annealing of the layer with the learned potential PET-MAD and D3(BJ), 2 runs (163 to 170 atoms): 371 to 521 s each on 16 vCPUs (AMD EPYC).", "search for the precursor's poses on the layer with the learned potential PET-MAD and D3(BJ), 2 runs (168 to 175 atoms): 855 to 909 s each on 16 vCPUs (AMD EPYC).", "search for the precursor's reaction in the layer with the learned potential PET-MAD and D3(BJ), 2 runs (168 to 175 atoms): 4,551 to 4,556 s each on 16 vCPUs (AMD EPYC, Intel Xeon).", "r²SCAN+rVV10 relaxation of a molecule in the DFT code, with the learned potential PET-MAD choosing the steps (5 atoms): 20 s on 8 vCPUs (AMD EPYC).", "r²SCAN+rVV10 single point of a molecule in the DFT code, with a search for lower electronic states (5 atoms): 37 s on 8 vCPUs (AMD EPYC).", "r²SCAN+rVV10 relaxation, with the learned potential PET-MAD choosing the steps, 10 runs (163 to 175 atoms): 155 to 905 s each on 16 vCPUs (AMD EPYC, Intel Xeon).", "anneals by molecular dynamics, and relaxations with a learned potential, and not DFT, 4 runs (168 to 175 atoms): 148 to 209 s each on one shared H100.", "r²SCAN+rVV10 single point, with a search for lower electronic states, 12 runs (163 to 175 atoms): 1,950 to 8,542 s each on 16 vCPUs (AMD EPYC, Intel Xeon).", "r²SCAN+rVV10 held relaxation, with the learned potential PET-MAD choosing the steps, 2 runs (168 to 175 atoms): 267 to 469 s each on 16 vCPUs (AMD EPYC, Intel Xeon).", "r²SCAN+rVV10 search for a saddle in the DFT code, with the learned potential PET-MAD choosing the steps, 2 runs (168 to 175 atoms): 496 to 1,844 s each on 16 vCPUs (AMD EPYC, Intel Xeon).", "rev-vdW-DF2 single point, with a search for lower electronic states, 12 runs (163 to 175 atoms): 1,049 to 6,401 s each on 16 vCPUs (AMD EPYC, Intel Xeon).", "optB88-vdW single point, with a search for lower electronic states, 12 runs (163 to 175 atoms): 1,120 to 5,963 s each on 16 vCPUs (AMD EPYC, Intel Xeon).", "rev-vdW-DF2 single point of a molecule in the DFT code, with a search for lower electronic states (5 atoms): 24 s on 8 vCPUs (Intel Xeon).", "optB88-vdW single point of a molecule in the DFT code, with a search for lower electronic states (5 atoms): 24 s on 8 vCPUs (Intel Xeon)."]}